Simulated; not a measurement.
{"subject": "A step of wet etching: the Ge–O bond of Ge(SiH₃)₃–OH, attacked in water by F⁻, with 3 further water molecules", "context": "The cluster is a free molecule that stands for one site of SiGe, with no lattice to hold it. The etchant is met in ammonium fluoride and buffered HF. Clusters and etchants are crossed systematically, so this needn't be a workable etch, and one step's rate isn't a film's etch rate.", "cluster_smiles": "[SiH3][Ge:1]([SiH3])([SiH3])[OH:2]", "etchant_smiles": "[F-:3]", "numbered_atoms": "1 is the centre, 2 leaves it, and 3 or an atom like it attacks. Protons on N, O, S and halogens are free to move, so the names are of the starting forms.", "total_charge": -1, "method": {"search": "A learned potential (OrbMol-v2), with a correction for the solvent that we fitted to DFT, searched at random for the complexes, intermediates and saddles, with protons passing directly or by way of the other molecules. It kept only paths on which the named etchant breaks the named bond, though a water may bind the centre too, and which leave the cluster's other bonds whole. So an attack by another of the molecules, on another bond or on a capping group may be faster. Most of that search ran on a quicker network that we taught to copy the potential, which then refined the lowest. All structures are closed shells, so no path by way of radicals, or of the solid's own electrons and holes, was searched.", "structures_and_vibrations": "B3LYP-D4 in PySCF, in a C-PCM continuum of water with SMD's radii (but at least 2 Å for metals), then converged the lowest candidates, followed each saddle downhill to both its ends by relaxations in short steps, and gave the vibrations, by differences of its forces. Its basis is def2-SVP on H to F, and def2-TZVP on heavier atoms without the main groups' f functions, with diffuse functions on N, chalcogens and halogens. Every structure, vibration and energy here is from DFT or beyond. ", "energies": "Final energies are single points by PySCF, in the def2-TZVPD basis with density fitting, in SMD's continuum of water at 25 °C, with SMD18's radii for Br and I and at least 2 Å for each metal. Elements past Kr have def2's scalar-relativistic core potentials, and there is no other relativity, no spin–orbit coupling and no counterpoise correction. The second continuum is C-PCM, with 1.2 times the van der Waals radii (1.32 Å for H, and at least 2.4 Å for metals) and no surface tensions. The values in a vacuum are on the same structures. There most ions with two or more negative charges don't bind their last electrons, which only the basis holds in. CCSD(T) is a composite estimate of its basis limit in a vacuum, with ωB97M-V's solvation energy added: Hartree–Fock in quadruple zeta, MP2's correlation extrapolated from triple and quadruple zeta (both by PySCF), and Psi4's DLPNO-CCSD(T) less its local MP2 in triple zeta, with its normal cut-offs, but for a tight one on pairs and looser ones on triples. The bases are jun-cc-pV(n+d)Z for H, B to F and Al to Cl, cc-pwCVnZ for the d block, and aug-cc-pwCVnZ less its highest diffuse shell for the heavier p block, with core potentials from Cu on. The d block's outer cores and the heavier p block's d shells are correlated, and other cores are frozen. On 14 small reactions of ours, the local approximation was 0.014 eV (0.6% of their mean size) from canonical CCSD(T) on average, and at most 0.04 eV (3%), and bound every complex a little too weakly.", "charges_and_bond_orders": "Charges, Wiberg's bond orders (both in intrinsic atomic orbitals) and frontier levels are ωB97M-V's in SMD. Atoms are numbered by their lines in that point's own structure, and angles are in degrees.", "free_energies": "A free energy adds to each method's energy the zero-point and thermal terms of a rigid rotor and harmonic oscillator, with Grimme's free-rotor entropy for soft modes, at 1 mol/L. Each state is the lowest arrangement that was found for it, with no symmetry number or entropy of conformers, so values are for one bond. Changes of conformer and of hydrogen bonds, the moves of protons away from an intermediate's centre or within the reactants' and products' complexes, and a metal's uptake of water are all taken to be fast.", "barriers_and_rates": "The barrier is the largest rise in free energy along the path, from the separate reactants, their complex, or any intermediate that is reached before that rise's top. B3LYP-D4, with estimated thermal terms, judges which minima off the path are so reached. But where such a minimum seemed deep enough to raise the barrier, and its way in lay within about 30 kJ/mol of that top, ωB97M-V at 25 °C settles it for all methods. Every method's barrier is along the path that is lowest by ωB97M-V, which needn't be its own lowest. Rates are Eyring's, with no tunnelling or recrossing. The continuum is that of pure water at 25 °C at every temperature, which is a rough stand-in for a hot or concentrated bath, and its own entropy is counted in the energy. Bringing molecules together costs a gas's entropy here, so a barrier from the separate reactants probably grows too fast with temperature, by roughly 15 kJ/mol in 100 K, and these rates give no reliable activation energy."}, "known_errors": "These calculations missed their check against measurements, in every method. On 31 measured rates of molecules in water, ωB97M-V's barriers are 13 kJ/mol (17%) off on average, which is over a hundredfold in rate. It orders 49 of 53 clearly different pairs of molecules' rates rightly, but its differences are about as far off as the measured ones are large. Against 19 etch rates of Si, Ge and their compounds, each taken as one site's barrier, it's 27 kJ/mol (30%) off, and orders only 16 of 21 clear pairs rightly, so it doesn't predict selectivities. Its 22 activation energies are 30 kJ/mol (51%) too low on average. No molecule tested an oxidation, fluoride's attack on Si, or any bond of Si or Ge but Si–O, and nothing tested HfO₂, ZrO₂, a low-k film or any III–V compound but AlN. In our own tests, three new searches in place of the one, with an earlier and less thorough way of following them up, moved 102 barriers by 4 kJ/mol (6%) on average, 13 of them by over 10, and by at most 26. Converging and vibrating the structures again in a triple-zeta basis on every atom moved 21 smaller cases' barriers by 1.2 kJ/mol (1.4%) on average, and by at most 4. The forces leave out the grid's response. Adding it, on a finer grid, moved 34 structures' free energies by 0.3 kJ/mol on average (0.4% of a typical barrier), and by at most 3.", "separate_reactants": {"about": "The zero of every level is the cluster alone at 1 mol/L, and the etchant together with its waters at 1 mol/L, each in the continuum.", "cluster": {"centre": "Ge2", "centre's_charge": 0.33, "centre's_neighbours": [{"atoms": "Ge2–O1", "group": "OH, which leaves", "length_ang": 1.852, "bond_order": 0.73, "charge": -0.89, "hydrogen_bonds_accepted": 0}, {"atoms": "Ge2–Si3", "group": "SiH₃", "length_ang": 2.396, "bond_order": 0.97, "charge": 0.44, "angle_from_the_leaving_atom": 102}, {"atoms": "Ge2–Si4", "group": "SiH₃", "length_ang": 2.404, "bond_order": 0.96, "charge": 0.42, "angle_from_the_leaving_atom": 107}, {"atoms": "Ge2–Si5", "group": "SiH₃", "length_ang": 2.404, "bond_order": 0.96, "charge": 0.42, "angle_from_the_leaving_atom": 107}], "highest_filled_eV": -9.252, "lowest_empty_eV": 0.746}, "etchant_with_its_waters": {"molecules": "F⁻ + 3 H₂O", "highest_filled_eV": -11.043, "imaginary_modes_counted_as_real_per_cm": ["44i"]}}, "mechanism": "associative: the centre takes a new group, and the bond breaks afterwards", "lowest_path_found": [{"point": "the reactants' complex", "molecules": "GeSi₃H₁₀O + F⁻ + 3 H₂O", "free_energy_at_25_C_kJ_per_mol": {"PBE0-D3(BJ)": 24.0, "r²SCAN-D4": 20.9, "LC-ωPBE-D3(BJ)": 28.8, "ωB97M-V in C-PCM": 26.1}, "energy_without_thermal_terms_by_ωB97M-V_kJ_per_mol": -41.8, "centre": "Ge2", "centre's_charge": 0.32, "centre's_neighbours": [{"atoms": "Ge2–O5", "group": "OH, which leaves", "length_ang": 1.838, "bond_order": 0.75, "charge": -0.88, "hydrogen_bonds_accepted": 1}, {"atoms": "Ge2–Si1", "group": "SiH₃", "length_ang": 2.403, "bond_order": 0.96, "charge": 0.42, "angle_from_the_leaving_atom": 108}, {"atoms": "Ge2–Si3", "group": "SiH₃", "length_ang": 2.397, "bond_order": 0.97, "charge": 0.44, "angle_from_the_leaving_atom": 103}, {"atoms": "Ge2–Si4", "group": "SiH₃", "length_ang": 2.405, "bond_order": 0.96, "charge": 0.41, "angle_from_the_leaving_atom": 109}]}, {"point": "held point 1", "what": "No lower saddle was found for this part, in which Ge2–F6 forms. In its place this is the structure relaxed with Ge2–F6 held apart, from which DFT falls to the bonded side when it's let go.", "force_left_on_that_bond_eV_per_ang": 0.14, "free_energy_at_25_C_kJ_per_mol": {"PBE0-D3(BJ)": 66.3, "r²SCAN-D4": 61.8, "LC-ωPBE-D3(BJ)": 67.0, "ωB97M-V in C-PCM": 57.6}, "energy_without_thermal_terms_by_ωB97M-V_kJ_per_mol": -7.3, "centre": "Ge2", "centre's_charge": 0.32, "centre's_neighbours": [{"atoms": "Ge2–O5", "group": "OH, which leaves", "length_ang": 1.871, "bond_order": 0.69, "charge": -0.84, "hydrogen_bonds_accepted": 1}, {"atoms": "Ge2–Si1", "group": "SiH₃", "length_ang": 2.395, "bond_order": 0.96, "charge": 0.44, "angle_from_the_leaving_atom": 107}, {"atoms": "Ge2–Si3", "group": "SiH₃", "length_ang": 2.391, "bond_order": 0.97, "charge": 0.46, "angle_from_the_leaving_atom": 101}, {"atoms": "Ge2–Si4", "group": "SiH₃", "length_ang": 2.405, "bond_order": 0.97, "charge": 0.42, "angle_from_the_leaving_atom": 105}, {"atoms": "Ge2–F6", "group": "F", "length_ang": 3.365, "bond_order": 0, "charge": -0.79, "hydrogen_bonds_accepted": 1, "angle_from_the_leaving_atom": 142}]}, {"point": "intermediate 1", "what": "an adduct", "molecules": "GeSi₃H₁₀OF⁻ + 3 H₂O", "free_energy_at_25_C_kJ_per_mol": {"PBE0-D3(BJ)": 42.8, "r²SCAN-D4": 35.8, "LC-ωPBE-D3(BJ)": 39.7, "ωB97M-V in C-PCM": 32.4}, "energy_without_thermal_terms_by_ωB97M-V_kJ_per_mol": -27.3, "centre": "Ge2", "centre's_charge": 0.33, "centre's_neighbours": [{"atoms": "Ge2–O5", "group": "OH, which leaves", "length_ang": 1.957, "bond_order": 0.54, "charge": -0.84, "hydrogen_bonds_accepted": 2}, {"atoms": "Ge2–Si1", "group": "SiH₃", "length_ang": 2.383, "bond_order": 0.97, "charge": 0.45, "angle_from_the_leaving_atom": 102}, {"atoms": "Ge2–Si3", "group": "SiH₃", "length_ang": 2.385, "bond_order": 0.97, "charge": 0.44, "angle_from_the_leaving_atom": 101}, {"atoms": "Ge2–Si4", "group": "SiH₃", "length_ang": 2.382, "bond_order": 0.97, "charge": 0.45, "angle_from_the_leaving_atom": 97}, {"atoms": "Ge2–F6", "group": "F", "length_ang": 2.305, "bond_order": 0.18, "charge": -0.71, "hydrogen_bonds_accepted": 1, "angle_from_the_leaving_atom": 177}]}, {"point": "saddle 1", "what": "Between the two ends of its descents, H22 moves from O8 to O5.", "unstable_mode_per_cm": "336i", "that_mode_mostly_changes": ["O8–H22", "O5–H22"], "free_energy_at_25_C_kJ_per_mol": {"PBE0-D3(BJ)": 69.2, "r²SCAN-D4": 60.1, "LC-ωPBE-D3(BJ)": 72.2, "ωB97M-V in C-PCM": 60.7}, "energy_without_thermal_terms_by_ωB97M-V_kJ_per_mol": 13.5, "note": "By ωB97M-V, with the thermal terms, it lies under a neighbouring minimum, and so is no barrier from that side.", "centre": "Ge2", "centre's_charge": 0.36, "centre's_neighbours": [{"atoms": "Ge2–O5", "group": "OH₂, which leaves", "length_ang": 2.318, "bond_order": 0.26, "charge": -0.82, "hydrogen_bonds_accepted": 0}, {"atoms": "Ge2–Si1", "group": "SiH₃", "length_ang": 2.391, "bond_order": 0.97, "charge": 0.44, "angle_from_the_leaving_atom": 88}, {"atoms": "Ge2–Si3", "group": "SiH₃", "length_ang": 2.391, "bond_order": 0.97, "charge": 0.44, "angle_from_the_leaving_atom": 86}, {"atoms": "Ge2–Si4", "group": "SiH₃", "length_ang": 2.39, "bond_order": 0.97, "charge": 0.44, "angle_from_the_leaving_atom": 83}, {"atoms": "Ge2–F6", "group": "F", "length_ang": 1.94, "bond_order": 0.42, "charge": -0.69, "hydrogen_bonds_accepted": 0, "angle_from_the_leaving_atom": 178}], "other_changing_bonds": [{"atoms": "O5–H22", "length_ang": 1.136, "bond_order": 0.51}, {"atoms": "O8–H22", "length_ang": 1.3, "bond_order": 0.36}]}, {"point": "intermediate 2", "what": "an adduct", "molecules": "GeSi₃H₁₁OF + OH⁻ + 2 H₂O", "free_energy_at_25_C_kJ_per_mol": {"PBE0-D3(BJ)": 76.0, "r²SCAN-D4": 68.5, "LC-ωPBE-D3(BJ)": 79.0, "ωB97M-V in C-PCM": 68.4}, "energy_without_thermal_terms_by_ωB97M-V_kJ_per_mol": 13.1, "centre": "Ge2", "centre's_charge": 0.36, "centre's_neighbours": [{"atoms": "Ge2–O5", "group": "OH₂, which leaves", "length_ang": 2.462, "bond_order": 0.19, "charge": -0.81, "hydrogen_bonds_accepted": 0}, {"atoms": "Ge2–Si1", "group": "SiH₃", "length_ang": 2.393, "bond_order": 0.97, "charge": 0.44, "angle_from_the_leaving_atom": 84}, {"atoms": "Ge2–Si3", "group": "SiH₃", "length_ang": 2.393, "bond_order": 0.97, "charge": 0.45, "angle_from_the_leaving_atom": 86}, {"atoms": "Ge2–Si4", "group": "SiH₃", "length_ang": 2.392, "bond_order": 0.97, "charge": 0.45, "angle_from_the_leaving_atom": 81}, {"atoms": "Ge2–F6", "group": "F", "length_ang": 1.908, "bond_order": 0.46, "charge": -0.67, "hydrogen_bonds_accepted": 0, "angle_from_the_leaving_atom": 178}]}, {"point": "saddle 2", "what": "Between the two ends of its descents, Ge2–O5 breaks and H19 moves from O7 to O8.", "unstable_mode_per_cm": "902i", "that_mode_mostly_changes": ["O8–H19", "O7–H19"], "free_energy_at_25_C_kJ_per_mol": {"PBE0-D3(BJ)": 79.8, "r²SCAN-D4": 69.2, "LC-ωPBE-D3(BJ)": 85.2, "ωB97M-V in C-PCM": 73.0}, "energy_without_thermal_terms_by_ωB97M-V_kJ_per_mol": 18.8, "note": "By ωB97M-V, with the thermal terms, it lies under a neighbouring minimum, and so is no barrier from that side.", "centre": "Ge2", "centre's_charge": 0.37, "centre's_neighbours": [{"atoms": "Ge2–O5", "group": "OH₂, which leaves", "length_ang": 2.533, "bond_order": 0.16, "charge": -0.8, "hydrogen_bonds_accepted": 0}, {"atoms": "Ge2–Si1", "group": "SiH₃", "length_ang": 2.393, "bond_order": 0.97, "charge": 0.45, "angle_from_the_leaving_atom": 79}, {"atoms": "Ge2–Si3", "group": "SiH₃", "length_ang": 2.394, "bond_order": 0.97, "charge": 0.45, "angle_from_the_leaving_atom": 80}, {"atoms": "Ge2–Si4", "group": "SiH₃", "length_ang": 2.395, "bond_order": 0.97, "charge": 0.44, "angle_from_the_leaving_atom": 83}, {"atoms": "Ge2–F6", "group": "F", "length_ang": 1.888, "bond_order": 0.48, "charge": -0.66, "hydrogen_bonds_accepted": 0, "angle_from_the_leaving_atom": 178}], "other_changing_bonds": [{"atoms": "O7–H19", "length_ang": 1.217, "bond_order": 0.43}, {"atoms": "O8–H19", "length_ang": 1.214, "bond_order": 0.44}]}, {"point": "the products' complex", "molecules": "GeSi₃H₉F + OH⁻ + 3 H₂O", "free_energy_at_25_C_kJ_per_mol": {"PBE0-D3(BJ)": 83.5, "r²SCAN-D4": 74.7, "LC-ωPBE-D3(BJ)": 88.1, "ωB97M-V in C-PCM": 75.6}, "energy_without_thermal_terms_by_ωB97M-V_kJ_per_mol": 14.0, "centre": "Ge2", "centre's_charge": 0.37, "centre's_neighbours": [{"atoms": "Ge2–O5", "group": "OH₂, which leaves", "length_ang": 2.571, "bond_order": 0.14, "charge": -0.8, "hydrogen_bonds_accepted": 0}, {"atoms": "Ge2–Si1", "group": "SiH₃", "length_ang": 2.394, "bond_order": 0.97, "charge": 0.45}, {"atoms": "Ge2–Si3", "group": "SiH₃", "length_ang": 2.395, "bond_order": 0.97, "charge": 0.45}, {"atoms": "Ge2–Si4", "group": "SiH₃", "length_ang": 2.396, "bond_order": 0.97, "charge": 0.44}, {"atoms": "Ge2–F6", "group": "F", "length_ang": 1.882, "bond_order": 0.49, "charge": -0.66, "hydrogen_bonds_accepted": 0}]}], "barrier": {"at_25_C_kJ_per_mol": {"PBE0-D3(BJ)": 83.5, "r²SCAN-D4": 74.7, "LC-ωPBE-D3(BJ)": 88.1, "ωB97M-V in C-PCM": 75.6}, "range_over_the_methods_kJ_per_mol": 13.4, "that_range_as_percent_of_ωB97M-V's_barrier": 17, "by_ωB97M-V_it_runs": "from the separate reactants to the products' complex", "its_parts_by_ωB97M-V_kJ_per_mol": {"energy_in_a_vacuum": -56.8, "the_continuum": 70.7, "zero_point_energy": 7.5, "thermal_enthalpy": -2.5, "minus_T_times_entropy": 61.2}, "the_same_rise_by_the_structures'_B3LYP-D4_kJ_per_mol": 81.6}, "rates": [{"celsius": 25, "log10_of_the_rate_per_second_with_1_mol_per_L_of_etchant": {"ωB97M-V": -1.3, "PBE0-D3(BJ)": -1.8, "r²SCAN-D4": -0.3, "LC-ωPBE-D3(BJ)": -2.6, "ωB97M-V in C-PCM": -0.5}, "log10_of_the_dilute_rate_constant_from_the_separate_reactants_by_ωB97M-V_L_per_mol_s": -1.3}, {"celsius": 80, "barrier_by_ωB97M-V_kJ_per_mol": 91.2, "log10_of_the_rate_per_second_with_1_mol_per_L_of_etchant": {"ωB97M-V": -0.6, "PBE0-D3(BJ)": -1.1, "r²SCAN-D4": 0.2, "LC-ωPBE-D3(BJ)": -1.8, "ωB97M-V in C-PCM": 0.1}}], "another_path": {"mechanism": "associative: the centre takes a new group, and the bond breaks afterwards", "points": ["the reactants' complex", "held point 1", "intermediate 1", {"point": "saddle 3", "what": "Between the two ends of its descents, Ge2–O5 breaks, H19 moves from O7 to O8 and H24 moves from O8 to O5.", "unstable_mode_per_cm": "742i", "that_mode_mostly_changes": ["O7–H19", "O8–H19"], "free_energy_at_25_C_kJ_per_mol": {"ωB97M-V": 81.8, "PBE0-D3(BJ)": 83.3, "r²SCAN-D4": 73.8, "LC-ωPBE-D3(BJ)": 87.8, "ωB97M-V in C-PCM": 78.6}, "energy_without_thermal_terms_by_ωB97M-V_kJ_per_mol": 23.7, "centre": "Ge2", "centre's_charge": 0.37, "centre's_neighbours": [{"atoms": "Ge2–O5", "group": "OH₂, which leaves", "length_ang": 2.628, "bond_order": 0.12, "charge": -0.76, "hydrogen_bonds_accepted": 1}, {"atoms": "Ge2–Si1", "group": "SiH₃", "length_ang": 2.4, "bond_order": 0.97, "charge": 0.44, "angle_from_the_leaving_atom": 82}, {"atoms": "Ge2–Si3", "group": "SiH₃", "length_ang": 2.395, "bond_order": 0.97, "charge": 0.45, "angle_from_the_leaving_atom": 77}, {"atoms": "Ge2–Si4", "group": "SiH₃", "length_ang": 2.394, "bond_order": 0.97, "charge": 0.45, "angle_from_the_leaving_atom": 79}, {"atoms": "Ge2–F6", "group": "F", "length_ang": 1.873, "bond_order": 0.5, "charge": -0.65, "hydrogen_bonds_accepted": 0, "angle_from_the_leaving_atom": 178}], "other_changing_bonds": [{"atoms": "O5–H24", "length_ang": 1.022, "bond_order": 0.67}, {"atoms": "O7–H19", "length_ang": 1.269, "bond_order": 0.39}, {"atoms": "O8–H19", "length_ang": 1.167, "bond_order": 0.48}, {"atoms": "O8–H24", "length_ang": 1.57, "bond_order": 0.19}], "other_imaginary_modes_counted_as_real_per_cm": ["18i"]}, "the products' complex"], "barrier_at_25_C_kJ_per_mol": {"ωB97M-V": 81.8, "PBE0-D3(BJ)": 83.5, "r²SCAN-D4": 74.7, "LC-ωPBE-D3(BJ)": 88.1, "ωB97M-V in C-PCM": 78.6}}, "net_reaction": {"about": "That bond's reaction with the neutral reagent, between separate molecules in the continuum with no explicit water, each at 1 mol/L but for water, which is pure. Against eight measured equilibria, ωB97M-V's net reactions are 28 kJ/mol (109%) too favourable for the four in which HF replaces a borate's OH, and 6 (47%) off on average for the rest. Against the NBS tables (Wagman et al., J. Phys. Chem. Ref. Data 11, Suppl. 2, 1982), ωB97M-V in SMD hydrates a lone HF 14 kJ/mol (43%) too weakly, and a water 4 kJ/mol (16%) too strongly, which by itself makes the side with HF too high.", "smiles": "F + [OH][Ge]([SiH3])([SiH3])[SiH3] >> O + [F][Ge]([SiH3])([SiH3])[SiH3]", "free_energy_at_25_C_kJ_per_mol": {"ωB97M-V": -32.2, "PBE0-D3(BJ)": -28.8, "r²SCAN-D4": -32.1, "LC-ωPBE-D3(BJ)": -30.7, "CCSD(T)": -27.2, "ωB97M-V in C-PCM": -30.9}, "energy_without_thermal_terms_by_ωB97M-V_kJ_per_mol": -39.6}, "starts_in_the_search": 10363, "doubts": ["Some of these results are doubtful; see the notes after them."], "series": ["Ge–OH, with H or SiH₃ on the centre, in which what changes is the number of SiH₃ groups on the centre", "Ge(SiH₃)₃–OH with each etchant"], "structures_ang": {"the separate cluster": ["O 1.787 0.954 -0.810", "Ge 0.280 0.121 -0.129", "Si 0.754 -2.191 -0.544", "Si 0.159 0.656 2.212", "Si -1.613 0.937 -1.366", "H 1.730 1.917 -0.717", "H 2.006 -2.586 0.151", "H -0.370 -3.017 -0.034", "H 0.911 -2.425 -2.002", "H 1.381 0.179 2.909", "H 0.044 2.127 2.390", "H -1.032 0.000 2.812", "H -1.741 2.407 -1.185", "H -2.851 0.278 -0.875", "H -1.443 0.642 -2.812"], "the reactants' complex": ["Si 0.338 -1.393 2.681", "Ge 0.820 -0.843 0.392", "Si 2.856 -1.850 -0.375", "Si -1.029 -1.318 -1.070", "O 1.196 0.954 0.312", "F -0.929 2.383 0.601", "O -1.400 2.585 -1.933", "O -2.954 1.260 1.766", "O 1.267 1.757 -2.357", "H 0.080 -2.852 2.799", "H -0.857 -0.651 3.158", "H 1.497 -1.038 3.543", "H 2.724 -3.330 -0.339", "H 3.989 -1.445 0.498", "H 3.146 -1.424 -1.768", "H -0.701 -0.952 -2.471", "H -1.323 -2.775 -1.010", "H -2.240 -0.570 -0.645", "H 0.374 1.504 0.478", "H -2.058 1.911 -2.157", "H -1.270 2.505 -0.943", "H -2.167 1.677 1.314", "H -3.066 0.408 1.320", "H 1.376 1.445 -1.429", "H 0.331 2.054 -2.367"], "held point 1": ["Si -1.774 -0.496 -1.165", "Ge 0.583 -0.068 -1.190", "Si 1.478 1.401 0.471", "Si 1.374 0.479 -3.394", "O 1.421 -1.681 -0.747", "F -1.406 2.323 0.096", "O -1.322 -1.077 3.071", "O -2.094 1.469 2.311", "O 1.018 -2.143 1.905", "H -2.338 -0.560 0.202", "H -1.965 -1.837 -1.793", "H -2.506 0.491 -1.994", "H 2.903 0.997 0.655", "H 0.809 1.276 1.785", "H 1.476 2.804 -0.003", "H 1.013 -0.598 -4.354", "H 0.755 1.753 -3.848", "H 2.852 0.637 -3.390", "H 1.139 -2.406 -1.326", "H -1.526 -0.168 2.745", "H -0.511 -1.367 2.601", "H -1.794 1.829 1.390", "H -1.755 2.104 2.957", "H 1.009 -3.095 2.085", "H 1.159 -2.066 0.928"], "intermediate 1": ["Si -2.695 -0.463 0.161", "Ge -0.335 -0.196 -0.037", "Si 0.998 -2.173 0.028", "Si 0.610 1.763 0.933", "O -0.151 0.336 -1.910", "F -0.531 -0.725 2.198", "O -1.613 2.591 -2.287", "O 1.393 -1.069 3.869", "O 2.485 0.733 -2.417", "H -3.248 0.523 1.126", "H -3.384 -0.254 -1.144", "H -3.032 -1.830 0.639", "H 2.169 -1.975 0.922", "H 0.209 -3.324 0.540", "H 1.512 -2.534 -1.323", "H -0.374 2.413 1.839", "H 1.815 1.410 1.728", "H 1.015 2.761 -0.094", "H -1.089 1.755 -2.175", "H -2.527 2.333 -2.098", "H -0.485 -0.353 -2.505", "H 0.655 -0.933 3.205", "H 2.179 -1.235 3.327", "H 1.519 0.570 -2.258", "H 2.905 -0.126 -2.264"], "saddle 1": ["Si -1.160 -2.166 -0.918", "Ge -0.898 0.175 -1.330", "Si -1.056 1.788 0.427", "Si 0.071 0.827 -3.415", "O 1.319 -0.059 -0.694", "F -2.748 0.321 -1.894", "O -0.578 -1.676 2.843", "O 1.597 -0.770 1.620", "O 2.020 1.419 3.054", "H -2.273 -2.386 0.042", "H 0.066 -2.816 -0.395", "H -1.530 -2.820 -2.202", "H -1.061 1.123 1.756", "H -2.309 2.580 0.299", "H 0.101 2.719 0.373", "H 1.083 1.896 -3.203", "H -0.962 1.335 -4.357", "H 0.750 -0.336 -4.046", "H 1.818 0.768 -0.774", "H -1.280 -1.064 2.578", "H 0.240 -1.342 2.364", "H 1.467 -0.401 0.379", "H 1.868 0.581 2.519", "H 1.132 1.712 3.303", "H 2.324 -1.407 1.672"], "intermediate 2": ["Si -1.078 1.767 0.471", "Ge -0.964 0.215 -1.348", "Si -1.230 -2.134 -0.975", "Si 0.181 0.887 -3.338", "O 1.360 -0.118 -0.607", "F -2.756 0.432 -1.968", "O -0.773 -1.757 2.832", "O 1.467 -0.878 1.783", "O 1.990 1.362 3.049", "H -2.208 2.709 0.250", "H 0.183 2.545 0.573", "H -1.305 1.055 1.754", "H -1.556 -2.768 -2.281", "H -2.373 -2.360 -0.054", "H -0.017 -2.781 -0.421", "H 1.209 1.913 -3.021", "H -0.776 1.458 -4.322", "H 0.856 -0.283 -3.957", "H 1.878 0.700 -0.630", "H -1.435 -1.105 2.561", "H 0.092 -1.427 2.421", "H 1.424 -0.454 0.393", "H 1.805 0.494 2.561", "H 1.845 2.051 2.384", "H 2.180 -1.524 1.891"], "saddle 2": ["Si 2.784 0.751 1.161", "Ge 1.523 0.711 -0.873", "Si 1.701 -1.261 -2.218", "Si -0.552 1.908 -0.909", "O 0.191 -0.914 0.541", "F 2.575 1.881 -1.917", "O -3.302 -0.549 1.090", "O -2.028 -1.866 -0.503", "O -1.294 0.174 2.628", "H 1.900 1.082 2.308", "H 3.861 1.773 1.079", "H 3.406 -0.575 1.406", "H 2.348 -2.353 -1.448", "H 2.521 -0.977 -3.425", "H 0.356 -1.716 -2.654", "H -1.620 1.075 -1.515", "H -0.403 3.151 -1.712", "H -0.955 2.280 0.471", "H -2.705 -1.223 0.272", "H -0.616 -1.305 0.074", "H -3.951 -1.124 1.520", "H -2.183 -1.491 -1.382", "H -2.114 -0.075 2.090", "H -0.203 -0.496 1.343", "H -1.239 1.139 2.570"], "the products' complex": ["Si 2.774 0.762 1.175", "Ge 1.544 0.728 -0.879", "Si 1.734 -1.251 -2.214", "Si -0.550 1.893 -0.921", "O 0.205 -0.945 0.542", "F 2.592 1.905 -1.907", "O -3.335 -0.457 1.187", "O -2.108 -1.872 -0.547", "O -1.270 0.115 2.582", "H 1.871 1.087 2.309", "H 3.847 1.789 1.110", "H 3.397 -0.563 1.423", "H 2.460 -2.308 -1.465", "H 2.484 -0.949 -3.462", "H 0.388 -1.761 -2.578", "H -1.607 1.036 -1.515", "H -0.418 3.127 -1.740", "H -0.954 2.276 0.455", "H -2.661 -1.317 0.137", "H -0.571 -1.332 0.059", "H -3.995 -0.961 1.684", "H -2.271 -1.455 -1.406", "H -2.143 -0.095 2.063", "H -0.221 -0.531 1.336", "H -1.193 1.080 2.571"], "saddle 3": ["Si -0.408 1.998 -0.946", "Ge 1.619 0.720 -0.836", "Si 2.777 0.765 1.261", "Si 1.684 -1.326 -2.078", "O 0.119 -0.815 0.681", "F 2.734 1.802 -1.882", "O -3.635 -0.221 0.890", "O -2.105 -1.662 -0.337", "O -1.633 0.482 2.541", "H -0.699 2.626 0.366", "H -1.553 1.142 -1.343", "H -0.235 3.071 -1.961", "H 1.937 1.429 2.289", "H 4.053 1.515 1.126", "H 3.079 -0.619 1.708", "H 2.202 -2.426 -1.224", "H 2.573 -1.178 -3.260", "H 0.320 -1.681 -2.547", "H -2.872 -0.985 0.225", "H 0.571 -1.588 1.051", "H -4.314 -0.779 1.295", "H -2.158 -1.425 -1.274", "H -2.432 0.243 1.987", "H -0.729 -1.179 0.244", "H -0.896 0.093 2.028"]}, "notes_on_the_results": {"doubts": ["The highest point of the climb is the products' complex, and no saddle, so the barrier is only a rough one."]}, "run_times": ["search by a learned potential (OrbMol-v2) plus a model of solvation (25 atoms): 804 s on 32 vCPUs (AMD EPYC).", "convergence of saddles, with the descents to their ends, by B3LYP-D4 in C-PCM water, in PySCF, 4 runs (25 atoms): 517 to 1,484 s each on 8 vCPUs (AMD EPYC, Intel Xeon).", "relaxation of the lowest candidates by B3LYP-D4 in C-PCM water, in PySCF, 5 runs (25 atoms): 105 to 934 s each on 8 vCPUs (AMD EPYC, Intel Xeon).", "vibrations by B3LYP-D4 in C-PCM water, in PySCF, 10 runs (14 to 25 atoms): 138 to 1,037 s each on 16 vCPUs (AMD EPYC, Intel Xeon).", "search by a learned potential (OrbMol-v2) plus a model of solvation, 3 runs (10 to 15 atoms): 30 to 170 s each on 16 vCPUs (AMD EPYC, Intel Xeon).", "relaxation of the lowest candidates by B3LYP-D4 in C-PCM water, in PySCF, 5 runs (2 to 15 atoms): 12 to 149 s each on 4 vCPUs (AMD EPYC, Intel Xeon).", "vibrations by B3LYP-D4 in C-PCM water, in PySCF, 3 runs (2 to 10 atoms): 7 to 75 s each on 4 vCPUs (AMD EPYC, Intel Xeon).", "search by a learned potential (OrbMol-v2) plus a model of solvation, 2 runs (2 to 3 atoms): 10 to 11 s each on 4 vCPUs (AMD EPYC).", "def2-TZVPD single points in PySCF, in four functionals in SMD water, and in ωB97M-V also in C-PCM and a vacuum, 13 runs (2 to 25 atoms): 11 to 916 s each on 4 vCPUs (AMD EPYC, Intel Xeon)."]}